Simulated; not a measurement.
{"formula": "SiC", "space_group": "F-43m", "property": "point defect", "of": {"defect": "Rh on Si's site"}, "method": {"name": "DD-RSH-CAM supercell at one k-point, with the atoms relaxed from where r²SCAN left them after a search in PBEsol, and corrected for its size, with r²SCAN's changes of energy in a larger supercell of 144 atoms", "program": "VASP 6.6.1, with our DFT code for the band gap and the permittivities, and pydefect 0.10.1 for the correction", "known_error": "Only four levels of V to Ni in semiconductors were checked, which were 0.5 eV from measured ones on average and up to 1.2; those tests had no larger supercell, no relaxation in the hybrid and no 4d or 5d guest. This method failed a later check on impurities of many sorts, though it would have passed without the cases in Ge. It missed 6 of 24 measured levels, and we allowed at most a fifth. With each missed one put at a band edge, it was off by 19% of the gap on average, and a guess of mid-gap by 28%. That leaves out 82 more, which it hadn't settled or hadn't been run for. Of the 17 in hosts other than Ge it missed 3, and was off by 14%, against that guess's 25%."}, "notes": ["Where Rh has a partly filled d or f shell, its levels are less sure, since its starting structures and spins come from semilocal functionals, and a hybrid too can misplace such a shell.", "Each charge's spin was chosen at a k-point that splits degenerate levels, and in PBEsol unless another came close there, so a higher one may be the true one. Only the nearest neighbours are listed, so longer bonds may be left out.", "The remaining notes are on the crystal's structure and ground state.", "The gap in r²SCAN is typically 20 to 30% too narrow, by our tests."], "caution": "Some of these results are doubtful; see the notes after them.", "values": {"host_band_gap_eV": 2.46, "stable_charges": [1, 0, -1], "further_charges_may_be_stable": true, "transition_levels": [{"charges": "+1/0", "above_valence_band_eV": 1.85, "below_conduction_band_eV": 0.6}, {"charges": "0/-1", "above_valence_band_eV": 2.3, "below_conduction_band_eV": 0.16}], "capture_of_a_carrier": {"charge_before": 0, "captures": "hole", "zero_phonon_line_eV": 1.85, "relaxation_energy_eV": 0.29, "mean_phonon_energy_meV": 84, "huang_rhys_factor": 3.4, "classical_barrier_to_nonradiative_capture_eV": 2.13, "emission_peak_if_radiative_eV": 1.57, "emission_width_at_300_K_eV": 0.38}}, "structure": {"cell": {"a": 4.356}, "sites": [["Si", "4a", 0, 0, 0], ["C", "4c", 0.25, 0.25, 0.25]], "relaxed_in": "r²SCAN", "starting_structure": "a measured one from the Crystallography Open Database"}, "ground_state": {"method": "r²SCAN", "program": "our DFT code", "energy_above_hull_meV_per_atom": 0, "magnetic_order": "none"}, "notes_on_the_results": {"notes": ["Charges from +1 to −3 were calculated, in a supercell of 72 atoms whose images lie 9.7 Å apart. There, at one mean-value k-point, away from Γ, VASP relaxed 17 defect structures with PBEsol, and then, with r²SCAN, the best at each charge that the defect held. A relaxation stops, often at its first step in the second functional, once it is predicted to gain under 4 meV more in the first or 8 meV in the second, and that gain is counted. One that runs out of steps may have up to 50 meV left. The size correction (after Kumagai and Oba) uses a static permittivity of 9.8.", "VASP then relaxed the perfect cell and six of the defect's structures in DD-RSH-CAM, on the same lattice. The perfect cell's atoms hardly moved. The valence-band top is the perfect cell's highest level, moved by r²SCAN's step from its k-point to the true top, and the gap of 2.5 eV is DD-RSH-CAM's by our DFT code. DD-RSH-CAM's share of exact exchange falls from 100% at short range to 15% at long range, which is the inverse of the crystal's electronic permittivity, and is half way between at 0.3 Å.", "With r²SCAN, VASP also relaxed the states that are stable or nearly so in a larger supercell, of 144 atoms whose images lie 12.7 Å apart, and corrected them likewise. That changed their energies by −0.04 eV at +1 and +0.02 eV at 0. DD-RSH-CAM wasn't run in that cell, and its energies at those charges are given the same changes.", "As the Fermi level rises through the gap, the defect's charge goes from +1 to 0, then −1. (+1/0) lies 1.85 eV above the valence-band top and 0.60 eV below the conduction-band bottom. (0/−1) lies 2.30 eV above the valence-band top and 0.16 eV below the conduction-band bottom.", "Counting from the valence-band top, the study from r²SCAN's energies, in HSE06's gap of 2.2 eV, has (+1/0) at 1.52 eV. That puts (+1/0) 0.71 eV below HSE06's conduction-band bottom. That study's energy at a charge of 0 isn't plain r²SCAN's, whose self-interaction tends to spread a carrier. The trapped electron's energy is taken from its orbital, as calculated in the same structure without that carrier.", "At a charge of −1, with two unpaired electrons and 71% of the atoms' spin on one Rh, it has 4 C at 2.03 Å, where Si had 4 C at 1.89 Å. At a charge of 0, with one unpaired electron and 66% of the atoms' spin on one Rh, it has 4 C at 2.00 Å, where Si had 4 C at 1.89 Å. At a charge of +1, it has 4 C at 1.96 Å, where Si had 4 C at 1.89 Å.", "The defect's own relaxation in DD-RSH-CAM gained 0.02 eV at +1, 0.01 eV at 0, 0.01 eV at −1 and 0.01 eV at −2. With self-interaction taken out, the study in r²SCAN traps an electron 0.71 eV from the conduction-band bottom, at a charge of 0. Methods can differ by half an eV or more on such a carrier, even on one structure.", "At a charge of 0 the defect can capture a hole from the valence-band top, which frees 1.85 eV. The atoms then move, by 0.7 amu^½ Å in mass-weighted distance, and give 0.29 eV to phonons, so the emission peaks at 1.57 eV. Of that relaxation, 0.09 eV is the correction for the cell's size, mostly for the ions' polarisation beyond it. The motion and its forces are only those within the cell. By the forces that set off that motion, the phonons' mean energy is 84 meV, and so the Huang–Rhys factor is 3.4. That makes the band 0.37 eV wide at half its height in the cold, and 0.38 eV at 300 K. The two states' parabolas cross 2.1 eV up, which is the classical barrier to capture without light. Any error in DD-RSH-CAM's gap passes into these energies. Stiff modes rule the phonons' mean energy, so the Huang–Rhys factor is a lower bound. This isn't the light of a transition within Rh's own d or f shells, which wasn't calculated. This hybrid's light wasn't checked against measurement.", "These further numbers aren't settled. A state at a charge of −3 isn't counted, since a carrier is held only weakly or loosely, and a distortion that wasn't calculated might trap it. If it is counted, then by DD-RSH-CAM's own states, at +1, 0, −1, −2 and −3, the uncounted state at a charge of −3 misses being stable by 1.64 eV. The energy of so spread an electron depends on the cell. At its one k-point, the perfect crystal's lowest empty level lies 0.79 eV above the conduction-band bottom, and the electron gains up to 0.31 eV by exchange with itself.", "No starting structure put a second electron into the first one's distortion, so a state with two may lie lower than any here, which would deepen its level or add one.", "The functionals r²SCAN, HSE06 and DD-RSH-CAM agree that this defect can turn positive (a donor level), but not on whether it can also turn negative (an acceptor level): in r²SCAN it is stable at a charge of +1 and 0; in HSE06 and DD-RSH-CAM at +1, 0 and −1. A level counts here however deep it is, and needn't dope the crystal. Further charges may be stable in each. Of the levels that can be compared, (+1/0) differs most: r²SCAN, HSE06 and DD-RSH-CAM put it 68%, 76% and 75% of the way up their gaps, and differ by 8% of the gap. These results aren't independent: each hybrid starts from r²SCAN's structures and spins and tries no other charge, and r²SCAN takes HSE06's band edges.", "Across a series of dopants on Si's site in this crystal, r²SCAN, HSE06 and DD-RSH-CAM mostly agree on the trend of the levels that all three give as values. Among 16 dopants, 63 pairs of those levels have the same charges and lie at least 5% of the gap apart in some functional, and all three put 58 of these pairs in the same order. That leaves out any level that one of them doesn't settle, on which they may agree less. On whether a dopant can turn positive, negative, both or neither anywhere in the gap, they agree for 14 of the 20 whose stable charges all three give."]}, "run_times": {"this_property": ["Our DFT code, r²SCAN DFPT permittivity and Born charges with their ground state (2 atoms, 432 k-points, further k-points of its own for the field's response): 5 s on 4 vCPUs (Intel Xeon Platinum 8488C).", "Our DFT code, RPA@r²SCAN dielectric matrix at one q-point with its ground state (2 atoms, 16 k-points, 186 empty bands, 150 eV screening cutoff): 2 s on 4 vCPUs (Intel Xeon).", "Our DFT code, DD-RSH-CAM single point (2 atoms, 432 k-points): 3 s on 16 vCPUs (AMD EPYC).", "Our DFT code, DD-RSH-CAM's screened stand-in single point with band energies (2 atoms, 432 k-points, bands at 1 k-point): 5 s on 16 vCPUs (AMD EPYC).", "Our DFT code, r²SCAN single point (2 atoms, 432 k-points): 3 s on 4 vCPUs (AMD EPYC).", "Our DFT code, HSE06 single point with band energies (2 atoms, 432 k-points, bands at 1 k-point): 4 s on 16 vCPUs (AMD EPYC).", "Our DFT code, r²SCAN single point with band energies (2 atoms, 10×10×10 k-mesh, bands at 4 k-points): 3 s on 4 vCPUs (AMD EPYC).", "Our DFT code, r²SCAN DFPT Γ-point phonons, permittivity and Born charges with their ground state (2 atoms, 432 k-points, further k-points of its own for the field's response): 5 s on 4 vCPUs (AMD EPYC).", "pydefect, finite-size charge corrections, 31 runs: 2 to 4 s each on 4 vCPUs (AMD EPYC), summing to 78 s.", "Its runs, timed or not, include those on the perfect crystal, and the semilocal search for the defect's structures."]}}